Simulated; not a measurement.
{"formula": "Na4IrO4", "space_group": "I4/m", "property": "infrared spectrum", "method": {"name": "r²SCAN, from the harmonic vibrations at Γ and the Born charges, with those charges from Berry phases, and with the electronic permittivity in HSE06", "program": "our DFT code", "known_error": "In our tests of r²SCAN on 200 measured infrared and Raman lines of 41 crystals, half of the frequencies were within 1.6% and nine in ten within 7%, soft ones worst, but no intensity was compared with a measurement; none of those tests was on a magnet."}, "notes": ["In our tests HSE06's electronic permittivity was 5% below the measured one in MnO, and 7 to 25% below PBEsol+U's in four oxides.", "By symmetry, the optical modes are 4Ag + 4Bg + 2Eg, seen in Raman spectra alone; 2Au + 4Eu, seen in infrared spectra alone; and 2Bu, seen in neither.", "Only a few kinds of bond are examined in naming a mode's motion, so it may also stretch others.", "The lines are at their harmonic, transverse frequencies. Stability away from Γ wasn't calculated. Intensities are areas, averaged over directions and for a mole of the formula as it's written. A relative one has the largest as 100, and is null where symmetry forbids the line. Brackets give the direction of the field that is absorbed. Only the main shares of the kinetic energy are given.", "The values leave out spin–orbit coupling.", "The remaining notes are on the crystal's structure and ground state.", "With spin–orbit coupling a gap in r²SCAN is usually too narrow, so it needn't be nearer the real one than the gap without.", "The magnetic orders were compared without spin–orbit coupling, which is strong on Ir, and can change which is lowest.", "r²SCAN can choose the wrong magnetic order, or give one to a crystal that really has none."], "caution": "The crystal's structure or ground state is in some doubt; see the notes after the results.", "structure": {"cell": {"a": 7.105, "c": 4.703}, "sites": [["Na", "8h", 0.1966, 0.4085, 0], ["Ir", "2a", 0, 0, 0], ["O", "8h", 0.0846, 0.7441, 0]], "relaxed_in": "r²SCAN", "starting_structure": "a calculated one from the Materials Project"}, "values": {"infrared_active_lines": 6, "strongest_line_cm-1": 580, "its_intensity_km_per_mol": 2266, "total_intensity_km_per_mol": 3806, "highest_polar_longitudinal_frequency_cm-1": 697, "lines": [{"frequency_cm-1": 155, "symmetry": "Eu (⊥ c)", "relative_intensity": 11, "raman_active": false, "kinetic_energy": "Na 77%, Ir 20%"}, {"frequency_cm-1": 159, "symmetry": "Au (∥ c)", "relative_intensity": 4, "raman_active": false, "kinetic_energy": "Na 53%, Ir 41%"}, {"frequency_cm-1": 181, "symmetry": "Eg", "relative_intensity": null, "raman_active": true, "kinetic_energy": "Na 68%, O 32%"}, {"frequency_cm-1": 190, "symmetry": "Ag", "relative_intensity": null, "raman_active": true, "kinetic_energy": "Na 99%"}, {"frequency_cm-1": 199, "symmetry": "Bg", "relative_intensity": null, "raman_active": true, "kinetic_energy": "Na 99%"}, {"frequency_cm-1": 206, "symmetry": "Bu", "relative_intensity": null, "raman_active": false, "kinetic_energy": "Na 76%, O 24%"}, {"frequency_cm-1": 229, "symmetry": "Ag", "relative_intensity": null, "raman_active": true, "kinetic_energy": "Na 71%, O 29%"}, {"frequency_cm-1": 234, "symmetry": "Bg", "relative_intensity": null, "raman_active": true, "kinetic_energy": "Na 98%"}, {"frequency_cm-1": 236, "symmetry": "Eu (⊥ c)", "relative_intensity": 7, "raman_active": false, "kinetic_energy": "Na 90%"}, {"frequency_cm-1": 285, "symmetry": "Eg", "relative_intensity": null, "raman_active": true, "kinetic_energy": "O 68%, Na 32%", "motion": "turns IrO₄ groups"}, {"frequency_cm-1": 298, "symmetry": "Bu", "relative_intensity": null, "raman_active": false, "kinetic_energy": "O 76%, Na 24%", "motion": "bends IrO₄ groups"}, {"frequency_cm-1": 304, "symmetry": "Au (∥ c)", "relative_intensity": 13, "raman_active": false, "kinetic_energy": "O 76%, Na 21%", "motion": "bends IrO₄ groups"}, {"frequency_cm-1": 321, "symmetry": "Ag", "relative_intensity": null, "raman_active": true, "kinetic_energy": "O 70%, Na 30%", "motion": "turns IrO₄ groups"}, {"frequency_cm-1": 398, "symmetry": "Eu (⊥ c)", "relative_intensity": 34, "raman_active": false, "kinetic_energy": "O 88%", "motion": "bends IrO₄ groups"}, {"frequency_cm-1": 455, "symmetry": "Bg", "relative_intensity": null, "raman_active": true, "kinetic_energy": "O 96%", "motion": "bends IrO₄ groups"}, {"frequency_cm-1": 580, "symmetry": "Eu (⊥ c)", "relative_intensity": 100, "raman_active": false, "kinetic_energy": "O 88%", "motion": "stretches Ir–O antisymmetrically"}, {"frequency_cm-1": 594, "symmetry": "Bg", "relative_intensity": null, "raman_active": true, "kinetic_energy": "O 100%", "motion": "stretches Ir–O antisymmetrically"}, {"frequency_cm-1": 709, "symmetry": "Ag", "relative_intensity": null, "raman_active": true, "kinetic_energy": "O 100%", "motion": "stretches Ir–O symmetrically"}]}, "ground_state": {"method": "r²SCAN", "program": "our DFT code", "energy_above_hull_meV_per_atom": 0, "magnetic_order": "antiferromagnetic"}, "repeats": [{"of": "the infrared spectrum", "report": ["Where the record gives no value, any figure that this repeat has for it isn't a value either.", "The force constants were calculated again, by displacements in VASP with r²SCAN, on the first calculation's structure, with no atom relaxed again. The highest mode lies at 710 cm⁻¹. The line at 580 cm⁻¹ moves to 583. The strengths rest on Born charges from Berry phases in VASP with r²SCAN. The strongest line, at 583 cm⁻¹ and of symmetry Eu, has 2263 km/mol for each formula unit. All the infrared modes together have 3780, or 31.84 km/mol for each Å³. The strongest has 60% of the whole spectrum's strength."]}], "notes_on_the_results": {"notes": ["The Born charges, as means over directions and each element's atoms, are 1.11 for Na, 2.43 for Ir and −1.72 for O. A line's dipole needn't follow from the mean Born charges, since their principal values run from −1.18 to 4.24 for Ir and from −3.20 to −0.81 for O.", "The remaining notes are on the crystal's structure and ground state.", "Learned potentials relaxed some other structures of this formula and put them higher, and DFT didn't calculate them, so one may still be lower.", "Without a U, the gap in r²SCAN of a compound with moments on an open d shell can be several times too narrow."]}, "run_times": {"this_property": ["Our DFT code, r²SCAN finite-difference Γ-point phonons with their ground state (18 atoms, 90 k-points, spin-polarised): 84 s on 16 vCPUs (AMD EPYC).", "Our DFT code, r²SCAN single point with Berry-phase polarisation, 11 runs (18 atoms, 288 k-points, spin-polarised): 7 to 55 s each on 16 vCPUs, summing to 6.0 min.", "Our DFT code, HSE06 single point (18 atoms, 45 k-points, spin-polarised): 20 s on 16 vCPUs (AMD EPYC).", "Our DFT code, HSE06 DFPT permittivity and Born charges with their ground state (18 atoms, 45 k-points, further k-points of its own for the field's response, spin-polarised): 3.3 min on 32 vCPUs (Intel Xeon).", "Together these used 3.8 vCPU-hours."]}}